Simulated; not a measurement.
{"material": "amorphous Zr₀.₆Hf₀.₄O₁.₂₂N₀.₅₂ on GaN", "family": "amorphous insulators on GaN and silicon carbide", "design": {"channel": "GaN", "host": "Zr", "guest": "Hf", "share": 0.4, "nitrogen": 0.3}, "what": "one cell of amorphous Zr₀.₆Hf₀.₄O₁.₂₂N₀.₅₂", "formula": "Hf15Zr23N20O46", "method": "Quenched from the melt with the learned potential PET-MAD, which also gave the vibrations, and relaxed with its cell in r²SCAN (our DFT code). The gap with vibrations is from one snapshot, so its difference from the gap at rest is noisy. A gap is at Γ. It passes over one filled level for every 20 anions, and up to as many empty ones that are spread over fewer than ten atoms. The optical permittivity is from r²SCAN in VASP.", "check_against_measurements": {"summary": "Barriers for holes were compared with 18 photoemission values from three groups, mostly of simple oxides on GaN. A change of insulator within one group's values was 0.63 eV off, against 1.03 eV for predicting no change, but among the metal oxides alone it was hardly better than predicting no change. Barriers for electrons failed the same check (1.6 eV off, no better than no change), and oxynitrides, the interface's own dipole and the other properties are unchecked.", "properties": {"barrier for holes": {"bar": "missed, with an error in a change of 0.63 eV, where 0.5 was allowed and predicting no change gives 1.03", "least_change_taken_as_resolved": "0.65 eV"}}, "failed": {"barrier for electrons": "an error in a change of 1.63 eV, against a bar of 0.50 and 1.60 for predicting no change"}}, "known_limit": "Against 12 measured cases on GaN and SiC, ten of this method's conduction edges were within about 0.8 eV, as often high as low. MgO's was about 3 eV too low, and that of an oxide of Al and Ti 1.5 eV too high. So a change in the barrier for electrons between insulators was no better than predicting none.", "caveats": ["By our own rule, a cell is partly crystallised if its cations' strongest Bragg peak is over half a perfect crystal's. Glassy ones have 0.15 to 0.4 of it, and some lie between.", "The hybrid's gaps of these glasses can miss those of real films by about 2 eV either way. Silica's is 9.9 eV against a measured 8.9 (Afanas'ev and Stesmans, 2000), and MgO's barriers on GaN are 2.3 eV for holes and 0.1 for electrons, against a measured 1.2 and 2.8 (Supardan and colleagues, 2019)."], "quench_ps": 13.8, "partly_crystallised": true, "density_g_cm3": 7.297, "optical_permittivity_zz": 5.629, "gap_ev": {"r2scan": 3.18, "hse06": 4.026, "dielectric_dependent_pbe0": 4.195, "dielectric_dependent_pbe0_with_vibrations": 3.962}, "cations": {"Hf": {"anions_around": 6.0, "median_bond_angstrom": 2.133}, "Zr": {"anions_around": 6.652, "median_bond_angstrom": 2.18}}, "largest_force_left_ev_angstrom": 0.051, "structure_from_learned_potential": {"lattice_angstrom": [[10.964, 0.0, 0.0], [0.0, 10.964, 0.0], [0.0, 0.0, 10.964]], "sites_fractional": [["Hf", 0.3367, 0.8712, 0.9162], ["Hf", 0.2495, 0.0302, 0.3749], ["O", 0.9515, 0.92, 0.229], ["O", 0.5888, 0.0341, 0.7292], ["O", 0.9156, 0.3717, 0.87], ["O", 0.548, 0.8091, 0.6508], ["N", 0.4198, 0.477, 0.9291], ["Zr", 0.1113, 0.9644, 0.1217], ["O", 0.4592, 0.7241, 0.8894], ["Zr", 0.7378, 0.6303, 0.3892], ["Hf", 0.603, 0.0769, 0.8984], ["O", 0.3261, 0.9228, 0.5211], ["Zr", 0.92, 0.3793, 0.5082], ["Zr", 0.5501, 0.3583, 0.8787], ["Hf", 0.2617, 0.4271, 0.0397], ["Hf", 0.6166, 0.8439, 0.0558], ["O", 0.641, 0.425, 0.031], ["O", 0.3418, 0.5534, 0.1476], ["O", 0.5148, 0.3371, 0.6866], ["N", 0.3796, 0.1723, 0.4905], ["O", 0.0833, 0.7227, 0.5335], ["Hf", 0.0738, 0.4363, 0.7771], ["Zr", 0.187, 0.857, 0.643], ["N", 0.7507, 0.9795, 0.9766], ["Zr", 0.6432, 0.4563, 0.612], ["O", 0.8246, 0.4527, 0.3374], ["N", 0.776, 0.7941, 0.7431], ["Zr", 0.4395, 0.0398, 0.6145], ["Zr", 0.9939, 0.284, 0.0223], ["O", 0.9509, 0.5913, 0.816], ["O", 0.1428, 0.1681, 0.4446], ["N", 0.4833, 0.9681, 0.9974], ["O", 0.6355, 0.553, 0.2258], ["O", 0.0358, 0.5146, 0.6045], ["Zr", 0.0807, 0.7097, 0.9169], ["O", 0.4088, 0.7653, 0.3609], ["Zr", 0.7101, 0.3792, 0.2071], ["Zr", 0.7152, 0.8972, 0.576], ["O", 0.3247, 0.9585, 0.7536], ["O", 0.0143, 0.8138, 0.7488], ["N", 0.9131, 0.2184, 0.4043], ["N", 0.1882, 0.8768, 0.2702], ["Zr", 0.8599, 0.2165, 0.7634], ["Zr", 0.8208, 0.532, 0.9617], ["O", 0.8518, 0.7761, 0.4997], ["N", 0.195, 0.1176, 0.2118], ["O", 0.9686, 0.1439, 0.1394], ["Zr", 0.2911, 0.7247, 0.2218], ["O", 0.1057, 0.0239, 0.6854], ["O", 0.7008, 0.2355, 0.8597], ["N", 0.1434, 0.6336, 0.3093], ["O", 0.2441, 0.4423, 0.689], ["O", 0.7344, 0.1741, 0.2286], ["Hf", 0.0685, 0.2393, 0.2893], ["O", 0.6336, 0.7829, 0.4361], ["Hf", 0.6214, 0.6927, 0.7957], ["Zr", 0.3291, 0.5927, 0.7899], ["O", 0.8498, 0.0419, 0.6934], ["N", 0.6816, 0.6753, 0.9834], ["N", 0.6778, 0.9092, 0.2149], ["Zr", 0.5328, 0.9173, 0.3305], ["N", 0.1748, 0.5378, 0.9089], ["N", 0.5906, 0.0227, 0.4806], ["Hf", 0.029, 0.7966, 0.3581], ["O", 0.9666, 0.6163, 0.0539], ["O", 0.3704, 0.2961, 0.1513], ["O", 0.0821, 0.9427, 0.4712], ["O", 0.9741, 0.1273, 0.8834], ["O", 0.8266, 0.0143, 0.4689], ["Hf", 0.3519, 0.3169, 0.6059], ["Zr", 0.1799, 0.1201, 0.8223], ["Zr", 0.1793, 0.5499, 0.4746], ["Zr", 0.9895, 0.0912, 0.5357], ["O", 0.0601, 0.4149, 0.3836], ["N", 0.4257, 0.0653, 0.2683], ["O", 0.4762, 0.7531, 0.1384], ["O", 0.5898, 0.3033, 0.3522], ["N", 0.2333, 0.0318, 0.9779], ["N", 0.9978, 0.274, 0.6508], ["O", 0.8092, 0.5436, 0.5585], ["O", 0.7473, 0.2934, 0.5748], ["N", 0.5832, 0.5471, 0.4699], ["Zr", 0.4777, 0.6905, 0.5237], ["Hf", 0.4159, 0.2678, 0.3341], ["Hf", 0.9852, 0.5194, 0.2196], ["Zr", 0.5212, 0.5808, 0.0717], ["N", 0.8659, 0.4052, 0.105], ["O", 0.3024, 0.6518, 0.5783], ["O", 0.5033, 0.5812, 0.6935], ["O", 0.2183, 0.7882, 0.0466], ["N", 0.1076, 0.3749, 0.1458], ["O", 0.3205, 0.4079, 0.4374], ["Hf", 0.814, 0.0213, 0.1571], ["Hf", 0.3655, 0.1144, 0.0966], ["N", 0.2294, 0.7506, 0.799], ["O", 0.9994, 0.8789, 0.9769], ["Hf", 0.884, 0.9266, 0.84], ["O", 0.3225, 0.1867, 0.7278], ["Zr", 0.9267, 0.6831, 0.6424], ["Zr", 0.7213, 0.1636, 0.4219], ["O", 0.8997, 0.6706, 0.2943], ["O", 0.1537, 0.2958, 0.9023], ["O", 0.4791, 0.2077, 0.9564], ["O", 0.696, 0.509, 0.7957]]}, "structure_after_r2scan": {"lattice_angstrom": [[11.001, -0.083, -0.083], [-0.083, 10.965, -0.131], [-0.083, -0.131, 10.929]], "sites_fractional": [["Hf", 0.3378, 0.873, 0.9142], ["Hf", 0.2511, 0.0338, 0.3778], ["O", 0.9544, 0.9198, 0.2288], ["O", 0.5862, 0.033, 0.7338], ["O", 0.9162, 0.3721, 0.8689], ["O", 0.552, 0.8054, 0.6499], ["N", 0.4206, 0.4777, 0.9284], ["Zr", 0.1133, 0.9653, 0.1227], ["O", 0.4593, 0.7293, 0.884], ["Zr", 0.7377, 0.6296, 0.3905], ["Hf", 0.6064, 0.0787, 0.9026], ["O", 0.3239, 0.9243, 0.5225], ["Zr", 0.9188, 0.3786, 0.5069], ["Zr", 0.5488, 0.3582, 0.8766], ["Hf", 0.2613, 0.4274, 0.0366], ["Hf", 0.6178, 0.8455, 0.0564], ["O", 0.6404, 0.4257, 0.0314], ["O", 0.3436, 0.5546, 0.147], ["O", 0.5129, 0.3342, 0.6832], ["N", 0.3808, 0.1718, 0.4885], ["O", 0.0809, 0.7219, 0.531], ["Hf", 0.0715, 0.4355, 0.7745], ["Zr", 0.1857, 0.8577, 0.6433], ["N", 0.7524, 0.9795, 0.9791], ["Zr", 0.6415, 0.4529, 0.6093], ["O", 0.825, 0.4513, 0.3371], ["N", 0.7766, 0.7929, 0.7458], ["Zr", 0.4394, 0.0416, 0.615], ["Zr", 0.9925, 0.2837, 0.0216], ["O", 0.9506, 0.5911, 0.8163], ["O", 0.1418, 0.1693, 0.4489], ["N", 0.4858, 0.9699, 0.9998], ["O", 0.6373, 0.552, 0.2285], ["O", 0.0346, 0.5161, 0.6049], ["Zr", 0.0813, 0.7102, 0.9165], ["O", 0.4046, 0.7616, 0.3623], ["Zr", 0.7108, 0.3756, 0.2063], ["Zr", 0.7159, 0.8978, 0.5775], ["O", 0.3235, 0.9596, 0.7543], ["O", 0.0148, 0.8152, 0.7496], ["N", 0.9133, 0.2156, 0.4015], ["N", 0.1884, 0.8776, 0.2695], ["Zr", 0.8558, 0.2164, 0.7602], ["Zr", 0.8213, 0.5312, 0.9616], ["O", 0.8469, 0.7746, 0.5038], ["N", 0.1986, 0.1203, 0.2171], ["O", 0.9719, 0.1452, 0.1403], ["Zr", 0.2896, 0.7246, 0.22], ["O", 0.1025, 0.024, 0.6872], ["O", 0.7018, 0.2373, 0.8613], ["N", 0.1434, 0.6335, 0.3078], ["O", 0.2403, 0.443, 0.686], ["O", 0.7349, 0.177, 0.2245], ["Hf", 0.0709, 0.2408, 0.2906], ["O", 0.631, 0.7807, 0.4314], ["Hf", 0.6219, 0.6899, 0.7957], ["Zr", 0.329, 0.5943, 0.7893], ["O", 0.8455, 0.0384, 0.6913], ["N", 0.6786, 0.6741, 0.9842], ["N", 0.6792, 0.9153, 0.2172], ["Zr", 0.5314, 0.9135, 0.3272], ["N", 0.1768, 0.5392, 0.9083], ["N", 0.5898, 0.0206, 0.4827], ["Hf", 0.0321, 0.797, 0.3551], ["O", 0.968, 0.6158, 0.0554], ["O", 0.374, 0.2971, 0.1523], ["O", 0.0825, 0.9429, 0.4719], ["O", 0.9711, 0.1274, 0.8813], ["O", 0.8247, 0.0131, 0.4651], ["Hf", 0.3474, 0.3156, 0.6061], ["Zr", 0.1808, 0.1204, 0.8247], ["Zr", 0.1774, 0.5521, 0.4759], ["Zr", 0.989, 0.0907, 0.5334], ["O", 0.0596, 0.4153, 0.3846], ["N", 0.4273, 0.0645, 0.269], ["O", 0.4804, 0.7566, 0.1419], ["O", 0.5911, 0.3032, 0.3539], ["N", 0.2356, 0.0328, 0.9794], ["N", 0.9957, 0.2746, 0.6517], ["O", 0.8078, 0.5403, 0.5601], ["O", 0.7474, 0.2892, 0.5735], ["N", 0.584, 0.546, 0.4695], ["Zr", 0.478, 0.6882, 0.5223], ["Hf", 0.4164, 0.2723, 0.3344], ["Hf", 0.9852, 0.5197, 0.2193], ["Zr", 0.5242, 0.5797, 0.0768], ["N", 0.8653, 0.4046, 0.103], ["O", 0.3022, 0.654, 0.5796], ["O", 0.5015, 0.5773, 0.6901], ["O", 0.2209, 0.79, 0.0448], ["N", 0.1083, 0.3759, 0.1449], ["O", 0.3202, 0.4065, 0.4372], ["Hf", 0.8181, 0.022, 0.1594], ["Hf", 0.3723, 0.1146, 0.0963], ["N", 0.2268, 0.75, 0.7979], ["O", 0.9995, 0.8787, 0.9787], ["Hf", 0.8857, 0.9283, 0.8406], ["O", 0.3194, 0.1879, 0.727], ["Zr", 0.9246, 0.6834, 0.6436], ["Zr", 0.7188, 0.1605, 0.4192], ["O", 0.8997, 0.6699, 0.2953], ["O", 0.1535, 0.2967, 0.9025], ["O", 0.482, 0.208, 0.957], ["O", 0.6942, 0.507, 0.7945]]}, "run_times": ["r²SCAN and HSE06 on the channel's crystal in our DFT code (4 atoms): 11 s on 16 vCPUs (Intel Xeon).", "melt, quench and vibrations of the glass with PET-MAD, 6 runs (104 atoms): 1,977 to 2,547 s each on 4 vCPUs (AMD EPYC).", "r²SCAN relaxation of the glass in our DFT code, 6 runs (104 atoms): 116 to 1,051 s each on 16 vCPUs (AMD EPYC, Intel Xeon).", "levels of the glass in our DFT code, once with HSE06 and twice with dielectric-dependent PBE0, 6 runs (104 atoms): 361 to 613 s each on 16 vCPUs (AMD EPYC, Intel Xeon).", "melt and quench of the insulator on the channel with PET-MAD, 10 runs (285 atoms): 1,681 to 1,999 s each on 16 vCPUs (AMD EPYC).", "r²SCAN relaxation of the stack in our DFT code, 10 runs (375 atoms): 446 to 1,885 s each on 16 vCPUs (AMD EPYC, Intel Xeon)."]}